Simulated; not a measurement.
{"formula": "C18H28F6O6Zn", "space_group": "P-1", "property": "relaxed structure and formation energy", "method": {"name": "r²SCAN+rVV10", "program": "dft", "known_error": "On molecular and organic crystals with hydrogen in our tests, none with a Hubbard U, it put 14 formation energies 0.1 eV per atom below their measured enthalpies, and made volumes 5% too small, on average. Its competing phases and elements may have used any of our builds. Put on one zero, their energies agreed within 0.13 meV per atom in nine of ten, but about one magnetic run in fifty ended in another state."}, "notes": ["The hull is built from a list of measured and predicted phases of these elements, in the same method. Most of those were relaxed by a learned potential and then loosely by DFT, which in a few left the potential's cell as it was.", "The formation energy leaves out zero-point energy, which matters with so much hydrogen.", "The cohesive energy is relative to free atoms, and not to free molecules.", "An organic compound can lie far above the hull and still keep, since its bonds change only over high barriers.", "The groups are judged by their atoms' distances, and leave out bonds to metals.", "A label such as H1 counts that element's sites, in the structure's order.", "The formation energy is relative to hcp Zn, H₂ molecules, graphite, O₂ molecules and F₂ molecules.", "Our list of phases has no other structure of this formula, so none was compared.", "In a crystal of molecules, the gap in r²SCAN+rVV10 was typically 35 to 45% narrower than by G₀W₀ in our tests."], "structure": {"cell": {"a": 5.338, "b": 8.568, "c": 11.802, "alpha": 78.7, "beta": 82.22, "gamma": 88.67}, "sites": [["Zn", "1a", 0, 0, 0], ["H", "2i", 0.0658, 0.4357, 0.6705], ["H", "2i", 0.0376, 0.3129, 0.5682], ["H", "2i", 0.0885, 0.6438, 0.0428], ["H", "2i", 0.152, 0.9839, 0.6322], ["H", "2i", 0.2757, 0.4606, 0.5385], ["H", "2i", 0.2754, 0.6404, 0.9064], ["H", "2i", 0.3508, 0.9081, 0.3897], ["H", "2i", 0.3649, 0.7245, 0.4874], ["H", "2i", 0.3388, 0.7334, 0.2285], ["H", "2i", 0.4117, 0.4018, 0.7911], ["H", "2i", 0.3688, 0.5617, 0.3375], ["H", "2i", 0.4186, 0.6081, 0.0373], ["H", "2i", 0.4066, 0.1295, 0.5195], ["H", "2i", 0.4836, 0.8674, 0.9449], ["C", "2i", 0.084, 0.1024, 0.2115], ["C", "2i", 0.0939, 0.0015, 0.7199], ["C", "2i", 0.1712, 0.373, 0.6074], ["C", "2i", 0.1829, 0.2345, 0.2647], ["C", "2i", 0.2001, 0.1316, 0.7563], ["C", "2i", 0.2724, 0.6734, 0.9915], ["C", "2i", 0.3593, 0.2554, 0.6658], ["C", "2i", 0.4791, 0.8179, 0.4278], ["C", "2i", 0.4738, 0.6545, 0.2733], ["O", "2i", 0.1607, 0.1554, 0.8588], ["O", "2i", 0.1856, 0.1067, 0.1069], ["O", "2i", 0.3091, 0.8406, 0.9795], ["F", "2i", 0.0698, 0.239, 0.3729], ["F", "2i", 0.15, 0.3779, 0.1979], ["F", "2i", 0.4328, 0.2178, 0.2704]], "relaxed_in": "r²SCAN+rVV10", "before_relaxation": {"source": "a measured one from the Crystallography Open Database", "space_group": "P-1", "cell": {"a": 5.47, "b": 8.755, "c": 12.031, "alpha": 78.78, "beta": 80.54, "gamma": 88.08}, "sites": [["Zn", "1a", 0, 0, 0], ["H", "2i", 0.0611, 0.4199, 0.6636], ["H", "2i", 0.0646, 0.309, 0.5722], ["H", "2i", 0.1207, 0.6458, 0.0401], ["H", "2i", 0.1447, 0.9977, 0.6437], ["H", "2i", 0.259, 0.4488, 0.5479], ["H", "2i", 0.2875, 0.652, 0.9168], ["H", "2i", 0.367, 0.8895, 0.384], ["H", "2i", 0.3764, 0.7312, 0.4758], ["H", "2i", 0.3861, 0.7171, 0.23], ["H", "2i", 0.3897, 0.4039, 0.7816], ["H", "2i", 0.3999, 0.5681, 0.3297], ["H", "2i", 0.4146, 0.6232, 0.0298], ["H", "2i", 0.4232, 0.1353, 0.5357], ["H", "2i", 0.453, 0.871, 0.952], ["C", "2i", 0.0749, 0.095, 0.2105], ["C", "2i", 0.0937, 0.0096, 0.7209], ["C", "2i", 0.1674, 0.3694, 0.6074], ["C", "2i", 0.1698, 0.2211, 0.2642], ["C", "2i", 0.1979, 0.1352, 0.7575], ["C", "2i", 0.281, 0.6779, 0.9929], ["C", "2i", 0.3524, 0.2595, 0.6684], ["C", "2i", 0.4765, 0.8131, 0.4221], ["C", "2i", 0.4976, 0.6471, 0.2721], ["O", "2i", 0.1653, 0.1532, 0.8598], ["O", "2i", 0.1718, 0.1047, 0.105], ["O", "2i", 0.3108, 0.843, 0.9813], ["F", "2i", 0.0662, 0.2202, 0.3731], ["F", "2i", 0.1312, 0.3633, 0.2046], ["F", "2i", 0.415, 0.2087, 0.2643]]}}, "values": {"formation_energy_eV_per_atom": -0.566, "energy_above_hull_meV_per_atom": 205, "cohesive_energy_eV_per_atom": 4.43, "band_gap_eV": 3.18, "gap_is_direct": false, "least_direct_gap_eV": 3.24, "density_g_per_cm3": 1.65, "volume_Å3_per_atom": 8.89, "magnetic_order": "none", "covalent_groups_of_non_metals_per_formula_unit": {"C8H10F3O2": 2, "CH4O": 2}, "dimensions_of_bonding": 0, "is_polar": false, "nearest_neighbours_Å": {"H–O": 0.98, "H–C": 1.08, "C–O": 1.25, "C–F": 1.34, "C–C": 1.38, "Zn–O": 2.02}, "neighbours": {"Zn": "6 O (2 at 2.02, 2 at 2.06 and 2 at 2.14 Å) [ZnO₆ octahedron]", "H1, H2, H3, H4, H5, H6, H7, H8, H9, H10, H11, H12 and H13": "1 C at 1.08 to 1.09 Å", "H14": "1 O at 0.98 Å, facing 1 O at 1.79 Å (O–H···O 173°)", "C1 and C5": "1 O at 1.25 to 1.27 Å and 2 C at 1.38 to 1.53 Å", "C2": "1 H at 1.08 Å and 2 C at 1.38 and 1.43 Å (C–C–C 124°)", "C3, C8 and C9": "3 H at 1.09 Å and 1 C at 1.53 to 1.54 Å", "C4": "3 F (1 at 1.34 and 2 at 1.35 Å) and 1 C at 1.53 Å", "C6": "3 H at 1.09 Å and 1 O at 1.43 Å", "C7": "4 C (3 at 1.53 and 1 at 1.54 Å)", "O1 and O2": "1 C at 1.25 to 1.27 Å and 1 Zn at 2.02 to 2.06 Å (C–O–Zn 119 to 126°)", "O3": "1 H at 0.98 Å, 1 C at 1.43 Å and 1 Zn at 2.14 Å (C–O–Zn 122°)", "F1, F2 and F3": "1 C at 1.34 to 1.35 Å"}, "lowest_mixture_of_other_formulas": [{"formula": "(H3O)F", "space_group": "Pnma", "share_of_atoms": 0.339, "formation_energy_eV_per_atom": -1.363, "structure_is_from": "the Materials Project"}, {"formula": "CH4", "space_group": "I-43m", "share_of_atoms": 0.254, "formation_energy_eV_per_atom": -0.258, "structure_is_from": "the Materials Project"}, {"formula": "C", "share_of_atoms": 0.254}, {"formula": "ZnF2·4H2O", "space_group": "Pca2_1", "share_of_atoms": 0.127, "formation_energy_eV_per_atom": -1.391, "structure_is_from": "the Materials Project"}, {"formula": "ZnF2", "space_group": "P4_2/mnm", "share_of_atoms": 0.025, "formation_energy_eV_per_atom": -2.619, "structure_is_from": "the Materials Project"}], "energy_above_that_mixture_meV_per_atom": 205}, "measured": ["Measured at 100 K: a = 5.470 Å, b = 8.755 Å, c = 12.031 Å, α = 78.78°, β = 80.54° and γ = 88.08° (Hunter et al., Acta Crystallographica E, 2009; COD 2220581). The relaxed volume is 5.9% smaller. In the measured cell, the relaxed fractional coordinates put every atom but H within 0.17 Å of its measured place, and every H within 0.30 Å. A measured place of H is often rough, above all where it was found with X-rays, which hardly see H and put it too near the atom that it is bonded to."], "notes_on_the_results": {"notes": ["DFT reaches this structure both by itself and after a learned potential has taken the relaxation's first steps. No distortion of lower symmetry was looked for, except any that an order of spins or orbitals brings, so the crystal may be unstable against one.", "Its volume ends 6% smaller than in the measured structure from which it began. The calculation leaves out thermal and zero-point expansion.", "The strongest bonds, judged by their lengths, form separate ZnH₂₈C₁₈O₆F₆ groups, and the shortest contact between those is H–O at 1.79 Å. Between atoms other than H it is O–O at 2.77 Å.", "No moments survive from a start with parallel spins.", "The band gap is indirect, from the zone-boundary point k = (0.5, 0.5, 0.5) to the zone-boundary point k = (0, 0.5, 0.5). The least direct gap lies at the zone-boundary point k = (0, 0.5, 0). Here k is in the reciprocal axes of the conventional cell."]}, "run_times": {"relaxation_and_ground_state": ["The learned potential PET-MAD, first guess at the structure, which DFT may not use (59 atoms): 27 s on 4 vCPUs (Intel Xeon).", "r²SCAN+rVV10 single point, 2 runs (59 atoms, 20 k-points, spin-polarised): 8 to 17 s each on 16 vCPUs.", "r²SCAN+rVV10 relaxation, 3 runs (59 atoms): from 19 s (16 k-points, 14 steps) to 22 s (20 k-points, 15 steps) on 16 vCPUs (AMD EPYC), summing to 61 s.", "r²SCAN+rVV10 single point with band energies, 3 runs (59 atoms, 20 k-points): from 13 s (bands at 15 k-points) to 49 s (bands at 105 k-points) on 16 vCPUs (Intel Xeon), summing to 91 s.", "Together these used 49 vCPU-minutes."]}}